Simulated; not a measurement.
{"step": "Mo(OH)Cl4* → MoCl4* + OH*", "face": "Mo₅Si₃(110)", "about": "Part of a network of reactions for the thermal atomic layer deposition of Mo5Si3 on itself. The slab was cut from the crystal at rev-vdW-DF2's lattice (a = 9.661, c = 4.905 Å), and is 6.8 Å thick, with its lowest 39% of atoms held and Si outermost. In rev-vdW-DF2 it had the lowest surface energy of 18 endings of 3 low-index faces that aren't polar, each in its smallest cell, at chemical potentials midway between those of the film's equilibria with its two neighbouring solids. In rev-vdW-DF2's tests of this slab with Cl, CO and an adatom, a finer k-mesh than the energies' moved an energy of adsorption by up to 0.01 eV (0.7%), a wider cell (where the site was the same) by 0.010 eV (0.5%), and more held layers by 0.11 eV (5.8%), where the percentages are of those energies' mean size.", "method": "Plane-wave PAW DFT in our DFT code. rev-vdW-DF2 made the structures and vibrations, from starts that learned potentials proposed, and r²SCAN+rVV10, optB88-vdW and RPBE are single points on those structures. optB88-vdW is close kin to rev-vdW-DF2, so their agreement shows little, and RPBE has no dispersion, so it binds large fragments too weakly. A star marks what is adsorbed. Each fragment is alone in its cell on a clean face, where a film that grows is crowded and rough. Energies are electronic, with no zero-point energy unless they say so. The slab is Mo30Si24, with its lowest 21 atoms held, in a cell of 1.01 nm² by 25 Å, with a dipole correction. Its k-mesh is 2×2 shifted for structures and 3×3 for energies, which are extrapolated from a Gaussian smearing of 0.2 eV. Each energy had a search for lower electronic states. rev-vdW-DF2's also tested for a magnet, and the other methods have spin only where it found one. Wavenumbers are with the slab held still, so by the reduced mass the stretch of a bond to one of its atoms is too low, by up to about half where that atom is much the lighter. Reactants and products are each at their lowest found, and apart, from runs that aren't among those timed here. For a metal complex that any cycle doses, a whole silane, H2, O2, O3 and N2O, that is only among the forms in which it lands from the gas. Atoms count as bonded within 1.22 times the sum of their covalent radii plus 0.1 Å, and hollows of different stacking aren't told apart.", "search": "The learned potential PET-MAD began 18 scans and 40 guesses with the bonds half made, and refined the lowest, which it also tried at 24 other places. Another learned potential climbed from 32 copies of the lowest tops. A second search began from a low pose of Mo(OH)Cl4* that DFT had relaxed, and DFT also tried pulling that apart. DFT tried 3 of the lowest paths, and a lower one may exist. Moves between sites and conformers are taken to be faster than the step. One calculator jumped between all these structures, which is the likely cause of any warning on its trajectory's energy.", "known_errors": ["Against 15 barriers of small molecules on Ru, Rh, Ir and NiAl, derived from measurements (three are those of functionals that match molecular beams, one of them RPBE), the mean absolute error was 0.41 eV (46% of the mean size) in rev-vdW-DF2, 0.50 (55%) in r²SCAN+rVV10, 0.35 (39%) in optB88-vdW and 0.16 (18%) in RPBE. On average rev-vdW-DF2 put the 7 from the gas 0.56 eV (77%) too low, the 5 splittings on the surface 0.29 eV (31%) too low and the 3 recombinations 0.28 eV (22%) too high. In rev-vdW-DF2, 29 differences between them of over 0.2 eV (0.87 on average) were 58% off, and 86% had the right sign. So rev-vdW-DF2 missed our pass mark (0.2 eV and 25%, with differences under 50% off and 85% right in sign). RPBE met it. Trends between faces are barely tested. No measured case had a halogen, a precursor or a large ligand, or was on Mo or a silicide.", "In all 26 whole reactions that were checked against tabulated enthalpies (of metal halides, carbonyls and RuO₄), all four methods put the way from the gaseous precursor to the film too far uphill, by a mean 1.6 to 1.9 eV a molecule (47% to 57% of the mean size). Their spread doesn't show this error, and how it's shared among the steps is unknown.", "A random 162 steps were searched again on PET-MAD alone, about three times as hard and from another seed. In rev-vdW-DF2 its top was over 0.1 eV lower (about 14% of a typical barrier) in 24, and that much higher in 11. Only 10 of the lower ones were converged saddles that lead to the products, and those were at most 0.5 eV lower.", "As a test of the program alone, VASP made r²SCAN+rVV10 single points on the same structures for 1099 steps of smaller fragments without spin. Its barriers differed from our DFT code's by a mean 0.004 eV (0.6% of their mean size), and by at most 0.03."], "outcome": "The top is a saddle that was converged on DFT's forces, with a negative curvature along its mode. DFT relaxations from its two sides gave the structures before and after it. Those could stop at 0.05 eV/Å, so either may be a shelf and no true minimum.", "top_above_the_reactants_eV": {"rev-vdW-DF2": 0.28, "r²SCAN+rVV10": 0.31, "optB88-vdW": 0.26, "RPBE": 0.19, "range": "0.12 eV, 46% of their mean size (0.05 eV without RPBE)"}, "reaction_energy_eV": {"rev-vdW-DF2": -0.46, "r²SCAN+rVV10": -0.41, "optB88-vdW": -0.48, "RPBE": -0.54, "range": "0.13 eV, 28% of their mean size (0.07 eV without RPBE)", "signs": "agree"}, "rates": {"about": "By transition-state theory, at kT/h over the highest in free energy of the top and the two sides, with no tunnelling, diffusion or count of equivalent paths. Where two fragments meet, a constant is per site, and is to be multiplied by both coverages. The adsorbate's atoms vibrate harmonically on a rigid slab, with imaginary modes and those under 50 cm⁻¹ raised to that, which understates the entropy of what is loosely bound.", "°C": [200, 300, 400], "forward": {"rev-vdW-DF2_zero_point_change_to_the_top_eV": -0.04, "rev-vdW-DF2_prefactor_over_the_top_at_300_°C_per_s": "1.6e+13", "log10_rate_constant_per_s": {"rev-vdW-DF2": [10.6, 11.1, 11.5], "r²SCAN+rVV10": [10.2, 10.8, 11.2], "optB88-vdW": [10.8, 11.2, 11.6], "RPBE": [11.5, 11.9, 12.1], "range": [1.3, 1.1, 0.9], "range_without_RPBE": [0.6, 0.4, 0.4]}}, "backward": {"rev-vdW-DF2_zero_point_change_to_the_top_eV": -0.02, "rev-vdW-DF2_prefactor_over_the_top_at_300_°C_per_s": "4.2e+12", "log10_rate_constant_per_s": {"rev-vdW-DF2": [5.0, 6.4, 7.3], "r²SCAN+rVV10": [5.1, 6.5, 7.4], "optB88-vdW": [5.0, 6.3, 7.3], "RPBE": [5.0, 6.4, 7.3], "range": [0.1, 0.2, 0.1], "range_without_RPBE": [0.1, 0.2, 0.1]}}}, "in_rev-vdW-DF2": {"apart": {"Mo(OH)Cl4*": "Mo to 3 Mo and 3 Si; Cl to 2 Mo (×2); Cl to 1 Si; O to 1 Si", "MoCl4*": "Mo to 3 Mo and 3 Si; Cl to 1 Si; Cl to 2 Mo (×2)", "OH*": "O to 2 Mo"}, "along_the_path": {"before": {"eV_against_the_top_on_the_structures_mesh": -0.26, "parting_Mo1–O6_Å": 2.24, "bonded": "Mo to 3 Mo and 3 Si; Cl to 2 Mo (×2); Cl to 1 Si; O to 1 Si"}, "top": {"eV_against_the_top_on_the_structures_mesh": 0.0, "parting_Mo1–O6_Å": 2.83, "bonded": "Mo to 3 Mo and 3 Si; Cl to 2 Mo (×2); Cl to 1 Si; O to 1 Si"}, "after": {"eV_against_the_top_on_the_structures_mesh": -0.28, "parting_Mo1–O6_Å": 3.46, "bonded": "Mo to 3 Mo and 3 Si; Cl to 2 Mo (×2); Cl to 1 Si; O to 1 Si"}}, "at_the_top": {"bonds_to_the_slab_Å": {"Mo1–Si(s)": [2.52, 2.65, 2.66], "Mo1–Mo(s)": [3.05, 3.17, 3.32], "Cl2–Mo(s)": [2.46, 2.55], "Cl3–Mo(s)": [2.44, 2.52], "Cl5–Si(s)": [2.25], "O6–Si(s)": [1.71]}, "own_bonds_Å": {"Mo1–Cl2": 2.63, "Mo1–Cl3": 2.56, "Mo1–Cl4": 2.35, "Mo1–Cl5": 2.63, "O6–H7": 0.98}, "bader_charge_e": -1.95, "bader_charges_e": {"Mo1": 0.96, "Cl2": -0.51, "Cl3": -0.51, "Cl4": -0.51, "Cl5": -0.62, "O6": -1.34, "H7": 0.57}, "work_function_eV": {"clean": 4.92, "with_it": 5.26}, "d_band_centre_of_the_bonded_atoms_when_clean_eV": -0.34, "largest_move_of_a_slab_atom_Å": 0.22, "wavenumbers_cm-1": "136i 72 77 106 122 138 141 156 171 177 180 198 203 247 256 277 334 421 581 817 3598", "structure_Å": "Mo1 0.00 0.00 1.07; Cl2 2.57 -0.54 1.20; Cl3 -0.65 2.48 1.17; Cl4 0.27 0.54 3.34; Cl5 -0.16 -2.35 2.24; O6 -2.67 -0.57 1.83; H7 -2.60 -1.37 2.38; Mo(s) -0.71 -0.81 -2.07; Si(s) 0.98 0.98 -1.04; Mo(s) -1.73 1.63 -0.85; Mo(s) 1.87 -1.65 -0.88; Si(s) -2.36 -0.78 0.16; Si(s) -0.55 -2.39 0.02; Mo(s) 3.69 0.31 -0.92; Mo(s) 0.09 3.65 -0.94"}}, "doubts": ["Some of these results are doubtful; see the notes after them."], "notes_on_the_results": {"doubts": ["MoCl4* is 0.79 eV higher in rev-vdW-DF2 in the lowest pose found with no bond past the usual limit."]}, "run_times": ["a search for a fragment's poses with the learned potential PET-MAD (61 atoms): 702 s on 16 vCPUs (Intel Xeon).", "a search for a step's saddles with the learned potential PET-MAD, 2 runs (61 atoms): 780 to 1,149 s each on 16 vCPUs (Intel Xeon).", "rev-vdW-DF2 search for a saddle and its ends in our DFT code, with the learned potential PET-MAD choosing the steps, 4 runs (61 atoms): 592 to 2,316 s each on 16 vCPUs (AMD EPYC, Intel Xeon).", "rev-vdW-DF2 relaxation of a slab in our DFT code (54 atoms): 20 s on 16 vCPUs (AMD EPYC).", "rev-vdW-DF2 single point on a slab in our DFT code, with a search for lower electronic states, 3 runs (54 to 61 atoms): 17 to 225 s each on 16 vCPUs (AMD EPYC, Intel Xeon).", "r²SCAN+rVV10 single point on a slab in our DFT code, with a search for lower electronic states, 2 runs (54 to 61 atoms): 51 to 148 s each on 16 vCPUs (AMD EPYC).", "optB88-vdW single point on a slab in our DFT code, with a search for lower electronic states, 2 runs (54 to 61 atoms): 30 to 41 s each on 16 vCPUs (AMD EPYC, Intel Xeon).", "RPBE single point on a slab in our DFT code, with a search for lower electronic states, 2 runs (54 to 61 atoms): 34 to 41 s each on 16 vCPUs (AMD EPYC, Intel Xeon).", "searches for saddles and their ends with a learned potential, and not DFT (61 atoms): 39 s on one shared H100.", "rev-vdW-DF2 force constants of an adsorbate by finite differences in our DFT code, 2 runs (61 atoms): 306 to 1,262 s each on 16 vCPUs (AMD EPYC, Intel Xeon)."]}